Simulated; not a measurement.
{"formula": "SrMgAl2Ge2", "space_group": "P-3m1", "property": "orbital make-up of the electronic states", "method": {"name": "r²SCAN, with Löwdin's projections of the states", "program": "our DFT code", "known_error": "In our tests on 61 crystals, our DFT code and VASP agreed within 0.05 eV on a centre and 1 point on a share nine times in ten, but another choice of orbitals often changes a share by 10 to 60% of itself, and typically moves a centre by 0.1 eV, or by 0.3 for an early metal's d and 0.7 for a metal's p."}, "notes": ["Our DFT code projects the states on free atoms' orbitals, made orthogonal by Löwdin's method, and our own script averages over energy, so counts and shares are approximate.", "A shell's centre is the mean energy of the middle 80% of its filled states, over all its element's atoms, and its marks are the means around their 10% and 90% points. Its count includes its share of the bonds, so a formally empty shell has one too.", "Energies are from the Fermi level, and states are counted down to −17 eV. A shell may have gaps between its marks, so its centre is a mean and needn't be a level. Weight in a distant band can pull a mark far out, and the centre too.", "Densities of states are of both spins, and are converged to about 5%, except beside narrow peaks and in dips. Those at the Fermi level are averaged over about 0.1 eV, so beside a steep edge they take in its tail.", "The rest of the states lies in shells that aren't named, such as most elements' outer s, or in no orbital, as between the atoms. Most metals' empty p shells aren't projected on, so their neighbours' counts and shares take in part of that weight.", "The empty d shell of Sr is projected on for the shares, and not for the counts.", "The d shell of Sr is wide enough to take in part of the neighbours' states, so its weight at the Fermi level can be too high."], "values": {"filled_shells": {"Al 3p": {"electrons_per_atom": 2.2, "centre_eV": -4.48, "lower_mark_eV": -9.9, "upper_mark_eV": -1.1}, "Ge 4s": {"electrons_per_atom": 1.5, "centre_eV": -8.71, "lower_mark_eV": -11.0, "upper_mark_eV": -3.4}, "Ge 4p": {"electrons_per_atom": 3.4, "centre_eV": -3.37, "lower_mark_eV": -6.3, "upper_mark_eV": -1.4}}, "states_at_the_fermi_level_per_eV_per_atom": 0.3, "mean_states_per_eV_per_atom_in_ranges_from_the_fermi_level": {"−1.5 to 0 eV": 0.25, "−0.3 to 0 eV": 0.23, "0 to 0.3 eV": 0.33, "0 to 1.5 eV": 0.42}, "shares_at_the_fermi_level_percent": {"Al 3p": 37, "Sr 4d": 16, "Ge 4p": 15, "Ge 4s": 6, "the rest": 26}, "states_at_the_fermi_level_per_eV_per_atom_of_its_element": {"Sr 4d": 0.28, "Al 3p": 0.33, "Ge 4s": 0.052, "Ge 4p": 0.13}}, "structure": {"cell": {"a": 4.6, "c": 7.072}, "sites": [["Sr", "1a", 0, 0, 0], ["Mg", "1b", 0, 0, 0.5], ["Al", "2d", "1/3", "2/3", 0.3445], ["Ge", "2d", "1/3", "2/3", 0.7175]], "relaxed_in": "r²SCAN", "starting_structure": "a calculated one from the Alexandria database"}, "ground_state": {"method": "r²SCAN", "program": "our DFT code", "energy_above_hull_meV_per_atom": 142, "magnetic_order": "none"}, "notes_on_the_results": {"notes": ["Within 1.5 eV of the Fermi level the density of states, per eV and atom and averaged over about 0.1 eV, is highest (0.50) at the lower end of that range. Within 1.5 eV of the Fermi level it is lowest (0.20) at −0.30 eV."]}, "run_times": {"this_property": ["Our DFT code, r²SCAN single point with density of states, 2 runs (6 atoms, 405 k-points, 2,890-point k-mesh for the density of states): 15 to 17 s each on 16 vCPUs (Intel Xeon).", "Of these, the runs added for the analysis of the shells (methods run: r²SCAN) used 4.5 vCPU-minutes.", "Of these, the runs added for the analysis of the Fermi level (methods run: r²SCAN) used 4.0 vCPU-minutes.", "A calculation may also rest on runs that weren't added for it."]}}